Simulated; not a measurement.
{"formula": "BaAl(BO3)F2", "space_group": "P-62c", "property": "point defect", "of": {"defect": "O on F's site"}, "method": {"name": "HSE06 supercell at one k-point, with the atoms held where r²SCAN left them after a search in PBEsol, and corrected for its size", "program": "VASP 6.6.1, with our DFT code for the band gap and the permittivities, and pydefect 0.10.1 for the correction"}, "notes": ["Charges from +1 to −1 were calculated, in a supercell of 64 atoms whose images lie 9.8 Å apart. There, at one mean-value k-point, away from Γ, VASP relaxed nine defect structures with PBEsol, and then, with r²SCAN, the best at each charge that the defect held. A relaxation stops, often at its first step in the second functional, once it is predicted to gain under 4 meV more in the first or 8 meV in the second, and that gain is counted. One that runs out of steps may have up to 50 meV left. The size correction (after Kumagai and Oba) uses a static permittivity of 8.7 to 9.3 by axis.", "Only the nearest neighbours are listed, so longer bonds may be left out.", "The remaining notes are on the crystal's structure and ground state.", "The gap in r²SCAN is typically 20 to 30% too narrow, by our tests."], "caution": "Some of these results are doubtful; see the notes after them.", "values": {"host_band_gap_eV": 8.3, "stable_charges": [1, 0, -1], "transition_levels": [{"charges": "+1/0", "above_valence_band_eV": 1.8, "below_conduction_band_eV": 6.5}, {"charges": "0/-1", "above_valence_band_eV": 2.89, "below_conduction_band_eV": 5.41}]}, "structure": {"cell": {"a": 4.887, "c": 9.372}, "sites": [["Ba", "2a", 0, 0, 0], ["Al", "2c", "1/3", "2/3", 0.25], ["B", "2d", "2/3", "1/3", 0.25], ["O", "6h", 0.3829, 0.0555, 0.25], ["F", "4f", "1/3", "2/3", 0.0538]], "relaxed_in": "r²SCAN", "starting_structure": "a calculated one from the Materials Project"}, "ground_state": {"method": "r²SCAN", "program": "our DFT code", "energy_above_hull_meV_per_atom": 0, "magnetic_order": "none"}, "notes_on_the_results": {"notes": ["VASP then ran HSE06 on three of the defect's structures and on the perfect cell, with the atoms held. Those are the states that were stable in r²SCAN or might become so, and the hybrid hasn't tested any other charge. The valence-band top is the perfect cell's highest level, moved by r²SCAN's step from its k-point to the true top, and the gap of 8.3 eV is HSE06's by our DFT code.", "As the Fermi level rises through the gap, the defect's charge goes from +1 to 0, then −1. (+1/0) lies 1.80 eV above the valence-band top and 6.50 eV below the conduction-band bottom. (0/−1) lies 2.89 eV above the valence-band top and 5.41 eV below the conduction-band bottom.", "Counting from the valence-band top, the study from r²SCAN's energies, in the same gap, has (+1/0) at 1.66 eV; (0/−1) at 2.91 eV.", "At a charge of −1, it has 1 Al at 1.76 Å, where F had 1 Al at 1.84 Å. At a charge of 0, with one unpaired electron and 86% of the atoms' spin on one O, it has 1 Al at 1.86 Å, where F had 1 Al at 1.84 Å. At a charge of +1, it has 1 O at 1.52 Å and 1 Al at 1.80 Å, where F had 1 Al at 1.84 Å, and lies 0.8 Å off the site.", "At a charge of +1, HSE06 leaves a force of 0.9 eV/Å, net of any in the perfect cell, on an atom, so that state might gain up to some tenths of an eV by relaxing.", "HSE06 often makes so wide a gap too narrow, by a few tenths of an eV or, in the widest, by over 2 eV, so levels may lie further from one edge or both than is given, and one just inside the true gap may be missed."], "on_the_method": {"known_error": "This sort of defect wasn't checked systematically, but donors' levels deeper than 0.1 eV were 0.3 eV from measured ones on average, and anion vacancies' 0.5 eV."}}, "run_times": {"this_property": ["Our DFT code, r²SCAN single point (16 atoms, 75 k-points): 14 s on 4 vCPUs (Intel Xeon).", "Our DFT code, HSE06 single point with band energies (16 atoms, 32 k-points, bands at 2 k-points): 30 s on 16 vCPUs (Intel Xeon).", "Our DFT code, r²SCAN single point with band energies (16 atoms, 108 k-points, bands at 4 k-points): 19 s on 4 vCPUs (Intel Xeon).", "Our DFT code, r²SCAN DFPT Γ-point phonons, permittivity and Born charges with their ground state (16 atoms, 75 k-points, further k-points of its own for the field's response): 27 s on 16 vCPUs (AMD EPYC).", "pydefect, finite-size charge corrections, 10 runs: 1 to 3 s each on 4 vCPUs (AMD EPYC), summing to 20 s.", "Its runs, timed or not, include those on the perfect crystal, and the semilocal search for the defect's structures."]}}